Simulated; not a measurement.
{"formula": "CsTlCuF6", "space_group": "Imma", "property": "relaxed structure and formation energy", "method": {"name": "r²SCAN", "program": "our DFT code", "known_error": "On oxides and halides in our tests, it missed measured formation enthalpies by 0.07 eV per atom and volumes by 1% on average. Its competing phases and elements may have used any of our builds. Put on one zero, their energies agreed within 0.13 meV per atom in nine of ten, but about one magnetic run in fifty ended in another state."}, "notes": ["The values with spin–orbit coupling rest on a further run, with no atom moved and the spins started along c. All the others leave it out. In our tests on six compounds, our DFT code and VASP differed by 0.01 eV per atom on average in the coupling's effect on the formation energy.", "The hull is built from a list of measured and predicted phases of these elements, in the same method. Most of those were relaxed by a learned potential and then loosely by DFT, which in a few left the potential's cell as it was.", "In our tests the cohesive energies of 22 transition metals missed by 0.4 eV per atom on average, and a compound carries its elements' errors in proportion.", "Without spin–orbit coupling, which lowers free atoms of Tl, Pb, Bi and Po, the cohesive energy is too high.", "A label such as F1 counts that element's sites, in the structure's order.", "The formation energy is relative to bcc Cs, hcp Tl, fcc Cu and F₂ molecules.", "Our list of phases has no other structure of this formula, so none was compared.", "Its gap is called direct or indirect in the zone of the magnetic cell, which is twice as large as the crystal's primitive cell and folds its bands.", "r²SCAN can choose the wrong magnetic order, or give one to a crystal that really has none."], "caution": "Some of these results are doubtful; see the notes after them.", "structure": {"cell": {"a": 7.3, "b": 8.008, "c": 10.919}, "sites": [["Cs", "4e", 0, 0.25, 0.5866], ["Tl", "4a", 0, 0, 0], ["Cu", "4c", 0.25, 0.25, 0.25], ["F", "4e", 0, 0.25, 0.2841], ["F", "4e", 0, 0.25, 0.9084], ["F", "16j", 0.2243, 0.0671, 0.1174]], "relaxed_in": "r²SCAN", "before_relaxation": {"source": "a calculated one from the Materials Project", "space_group": "Imma", "cell": {"a": 7.581, "b": 8.055, "c": 10.996}, "sites": [["Cs", "4e", 0, 0.25, 0.6113], ["Tl", "4a", 0, 0, 0], ["Cu", "4c", 0.25, 0.25, 0.25], ["F", "4e", 0, 0.25, 0.296], ["F", "4e", 0, 0.25, 0.904], ["F", "16j", 0.2161, 0.0657, 0.1223]]}}, "values": {"formation_energy_eV_per_atom": -2.209, "energy_above_hull_meV_per_atom": 12, "cohesive_energy_eV_per_atom": 3.54, "band_gap_eV": 0.74, "gap_is_direct": true, "least_direct_gap_eV": 0.74, "density_g_per_cm3": 5.36, "volume_Å3_per_atom": 17.73, "magnetic_order": "antiferromagnetic", "kind_of_order_is_decided_in_this_method": true, "net_moment_μB_per_formula_unit": 0.0, "formation_energy_with_spin_orbit_eV_per_atom": -2.195, "band_gap_with_spin_orbit_eV": 0.74, "dimensions_of_bonding": 3, "is_polar": false, "nearest_neighbours_Å": {"Cu–F": 1.86, "Tl–F": 2.15, "Cs–F": 3.26}, "neighbours": {"Cs": "12 F at 3.26 to 3.65 Å [2 more F at 4.25 Å]", "Tl": "6 F (4 at 2.15 and 2 at 2.24 Å) [TlF₆ octahedron, angles 81 to 99°]", "Cu": "6 F (2 at 1.86 and 4 at 2.07 Å) [CuF₆ octahedron, uneven bonds]", "F1": "2 Cu at 1.86 Å (157° apart) and 1 Cs at 3.30 Å", "F2": "2 Tl at 2.24 Å (127° apart) and 3 Cs (1 at 3.51 and 2 at 3.65 Å)", "F3": "1 Cu at 2.07 Å, 1 Tl at 2.15 Å (Cu–F–Tl 132°) and 2 Cs at 3.26 and 3.34 Å"}, "shortest_distances_of_other_pairs_Å": {"Cu–Cu": 3.65, "Tl–Cu": 3.85}, "lowest_mixture_of_other_formulas": [{"formula": "CsTl2F7", "space_group": "Cmmm", "share_of_atoms": 0.556, "formation_energy_eV_per_atom": -2.264, "structure_is_from": "Alexandria"}, {"formula": "CsCu2F5", "space_group": "P2_1/c", "share_of_atoms": 0.444, "formation_energy_eV_per_atom": -2.166}], "energy_above_that_mixture_meV_per_atom": 12}, "notes_on_the_results": {"notes": ["DFT reaches this structure both by itself and after a learned potential has taken the relaxation's first steps. No distortion of lower symmetry was looked for, except any that an order of spins or orbitals brings, so the crystal may be unstable against one.", "Through its 6 F, Tl shares corners with 2 Tl (Tl–F–Tl 127°) and 4 Cu. Through its 6 F, Cu shares corners with 4 Tl and 2 Cu (Cu–F–Cu 157°). That count leaves out Cs.", "Without a U, the gap in r²SCAN of a compound with moments on an open d shell can be several times too narrow."]}, "run_times": {"relaxation_and_ground_state": ["The learned potential PET-MAD, first guess at the structure, which DFT may not use (18 atoms): 10 s on 4 vCPUs (Intel Xeon).", "Our DFT code, r²SCAN single point, 8 runs (18 atoms): from 12 s (45 k-points, light settings) to 29 s (45 k-points, spin-polarised, light settings) on 4 vCPUs (Intel Xeon), summing to 3.3 min.", "Our DFT code, r²SCAN single point, 10 runs (spin-polarised): from 7 s (18 atoms, 128 k-points) to 44 s (36 atoms, 72 k-points) on 16 vCPUs, summing to 3.4 min.", "Our DFT code, r²SCAN relaxation, 3 runs (spin-polarised): from 14 s (18 atoms, 48 k-points, 6 steps) to 27 s (18 atoms, 5×5×5 k-mesh, 6 steps) on 16 vCPUs, summing to 61 s.", "Our DFT code, r²SCAN single point with band energies, 3 runs (36 atoms, spin-polarised): from 15 s (24 k-points, bands at 14 k-points) to 1.9 min (72 k-points, bands at 72 k-points) on 16 vCPUs, summing to 2.9 min.", "Our DFT code, r²SCAN+SOC single point with band energies (36 atoms, 24 k-points, bands at 14 k-points): 67 s on 16 vCPUs (AMD EPYC).", "Together these used 2.5 vCPU-hours."]}}